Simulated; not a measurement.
{"formula": "Rb4TlCl5", "space_group": "I4/m", "property": "refractive index and optical absorption", "method": {"name": "r²SCAN with spin–orbit coupling, by independent particles, with the shift that would give HSE06's gap without the coupling, and without excitons, local fields or phonons", "program": "dft", "known_error": "In our tests it missed 15 measured gaps of compounds of Tl, Pb or Bi by 0.4 eV on average, mostly too low, and eight refractive indices were 4% too high."}, "notes": ["Each transition is smeared by 0.1 eV, which limits how well an onset is placed.", "In our tests on five halides of Tl or Pb, HSE06's gap with the coupling was 0.4 to 1.0 eV narrower than the measured one.", "The remaining notes are on the crystal's structure and ground state.", "Without spin–orbit coupling, the gap in r²SCAN+rVV10 of a halide of Tl or Pb is typically about 10% too narrow.", "With spin–orbit coupling a gap in r²SCAN+rVV10 is usually too narrow, so it needn't be nearer the real one than the gap without."], "values": {"refractive_index_at_long_wavelengths": 1.66, "electronic_permittivity": 2.76, "refractive_index_at_589_nm": 1.69, "refractive_index_at_589_nm_by_polarisation": {"across c": 1.69, "along c": 1.71}, "birefringence_at_long_wavelengths": 0.012, "birefringence_at_589_nm": 0.018, "abbe_number": 28, "onset_of_direct_absorption_at_1_per_μm_eV": 4.58, "onset_above_band_gap_eV": 0.0, "onset_of_direct_absorption_at_10_per_μm_eV": 4.58, "direct_absorption_at_589_nm_per_μm": 0, "efficiency_of_an_ideal_solar_cell_0.5_μm_thick_by_direct_absorption_percent": 0.0}, "structure": {"cell": {"a": 10.286, "c": 6.506}, "sites": [["Rb", "8h", 0.2011, 0.4002, 0], ["Tl", "2a", 0, 0, 0], ["Cl", "2b", 0, 0, 0.5], ["Cl", "8h", 0.0982, 0.703, 0]], "relaxed_in": "r²SCAN+rVV10", "starting_structure": "a calculated one from the Alexandria database"}, "ground_state": {"method": "r²SCAN+rVV10", "program": "dft", "energy_above_hull_meV_per_atom": 11, "magnetic_order": "none"}, "notes_on_the_results": {"notes": ["Every transition is moved up by 0.52 eV, which without the coupling would make the least direct gap 5.10 eV, as in HSE06. The coupling narrows r²SCAN's least direct gap by 0.51 eV, to 4.06 eV, which the shift makes 4.58 eV. It narrows r²SCAN's band gap by 0.50 eV, and the same change turns the 5.08 eV in HSE06 into 4.58 eV.", "All polarisations reach 1 per μm together, at 4.58 eV.", "Up to 12 eV, the mean ε₂, smoothed by 0.1 eV, has peaks of 2.2 at 6.3 eV, 3.0 at 7.2 eV, 2.8 at 9.8 eV and 3.0 at 11.4 eV.", "Without the coupling, by the same functional and shift, absorption would reach 1 per μm at 5.10 eV, which is 0.02 eV above its band gap of 5.08 eV; the spread between polarisations would be 0.40 eV; the index at 589 nm would be 1.68; the Abbe number would be 31.3; a film's efficiency would be 0.0%."]}, "run_times": {"this_property": ["r²SCAN single point, 2 runs (10 atoms): 6 s (32 k-points) and 8 s (108 k-points) on 4 vCPUs (AMD EPYC).", "r²SCAN single point with band energies, 2 runs (10 atoms, 32 k-points): 11 s (bands at 43 k-points) and 15 s (bands at 38 k-points) on 4 vCPUs.", "HSE06 single point with band energies (10 atoms, 3×3×3 k-mesh, bands at 4 k-points): 11 s on 16 vCPUs (AMD EPYC).", "r²SCAN+SOC single point with band energies (10 atoms, 32 k-points, with a search for the band edges over many further k-points): 5 s on 16 vCPUs (AMD EPYC).", "r²SCAN+SOC single point with independent-particle optics (10 atoms, 81 k-points, 2,187-point k-mesh for the optics, 204 bands): 3.1 min on 16 vCPUs (AMD EPYC).", "r²SCAN single point with independent-particle optics (10 atoms, 81 k-points, 2,187-point k-mesh for the optics, 102 bands): 51 s on 16 vCPUs (Intel Xeon).", "r²SCAN single point with independent-particle optics (10 atoms, 45 k-points, 102 bands, k·p interpolation between the k-points): 22 s on 4 vCPUs (AMD EPYC).", "Together these used 72 vCPU-minutes."]}}